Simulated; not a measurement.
{"formula": "Ba4SbTe2", "space_group": "I4_1/amd", "property": "band gap", "method": {"name": "HSE06, without phonons or spin–orbit coupling", "program": "dft", "known_error": "In our tests HSE06 left no gap in two magnets that are measured to have one of about 1 eV or more."}, "notes": ["The calculation keeps the crystal's symmetry, so it could miss a gap that needs orbitals or charges to order, or atoms to pair."], "caution": "The crystal's structure or ground state is in some doubt; see the notes after the results.", "values": {"band_gap_eV": 0.0}, "structure": {"origin_choice": 2, "cell": {"a": 10.911, "c": 10.646}, "sites": [["Ba", "16h", 0, 0.0629, 0.186], ["Sb", "4a", 0, 0.75, 0.125], ["Te", "8d", 0, 0, 0.5]], "relaxed_in": "r²SCAN+rVV10", "starting_structure": "a calculated one from the Alexandria database"}, "ground_state": {"method": "r²SCAN+rVV10", "program": "dft", "energy_above_hull_meV_per_atom": 115, "band_gap_eV": 0.0, "band_gap_with_spin_orbit_eV": 0.0, "magnetic_order": "ferromagnetic"}, "notes_on_the_results": {"notes": ["The valence and conduction bands overlap, by at least 0.28 eV.", "It isn't counted as a half-metal in HSE06: the minority spin has a gap of 1.93 eV, but the Fermi level lies at or beyond its upper edge.", "The remaining notes are on the crystal's structure and ground state.", "DFT often gives a metal weak moments that the real one lacks, so this one's may not be real."]}, "run_times": {"this_property": ["HSE06 single point with band energies (14 atoms, 3×3×3 k-mesh, bands at 7 k-points, spin-polarised): 61 s on 16 vCPUs (AMD EPYC)."]}}